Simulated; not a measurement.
{"formula": "FeI2", "space_group": "P-3m1", "property": "a calculation that gave no result", "of": "relaxed structure and ground state", "method": {"name": "LAK", "program": "VASP 6.6.1", "in_general": "The crystal is relaxed with density functional theory in VASP, a plane-wave PAW code, using LAK, a meta-GGA functional, with spin. DFT starts from a learned potential's guess (PET-MAD or PET-OMat) where that lies near the starting structure, and from the starting structure too where the guess goes far. A few collinear magnetic orders are tried wherever a moment survives, and the relaxation keeps the starting symmetry unless such an order lowers it. All this is at 0 K, for perfectly ordered crystals, without zero-point energy, spin–orbit coupling, a Hubbard U or long-range dispersion forces. VASP gives the energies, forces and stresses, and our own optimiser moves the atoms and the cell, with the stress corrected for the finite cutoff."}, "notes": ["Its times may leave out other runs that it had begun."], "structure": {"relaxed_in": null, "starting_structure": "a calculated one from the Materials Project", "before_relaxation": {"space_group": "P-3m1", "cell": {"a": 4.038, "c": 7.041}, "sites": [["Fe", "1a", 0, 0, 0], ["I", "2d", "1/3", "2/3", 0.2272]]}}, "notes_on_the_results": {"notes": ["The electrons settled in another state when the bands were calculated."]}, "run_times": {"this_calculation": ["VASP, LAK single point, 13 runs (light settings): from 34 s (3 atoms, 196 k-points) to 20 min (6 atoms, 72 k-points, spin-polarised) on 4 vCPUs (Intel Xeon), summing to 74 min.", "VASP, LAK single point, 2 runs (12 atoms, 48 k-points, spin-polarised, light settings): 5.7 to 6.2 min each on 16 vCPUs (AMD EPYC).", "The learned potential PET-OMat, finite-difference Hessian to precondition DFT's relaxation, 5 runs: from 7 s (6 atoms) to 11 s (3 atoms) on 4 vCPUs (AMD EPYC), summing to 48 s.", "VASP, LAK relaxation, 5 runs (spin-polarised): from 5.9 min (3 atoms, 243 k-points, 6 steps) to 62 min (6 atoms, 48 k-points, 7 steps) on 16 vCPUs, summing to 1.8 h.", "VASP, LAK single point with band energies, 3 runs (6 atoms, 90 k-points, bands at 130 k-points, spin-polarised): 5.3 to 10 min each on 16 vCPUs (AMD EPYC), summing to 25 min.", "Together these used 43 vCPU-hours."]}}